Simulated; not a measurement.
{"material": "amorphous SiO₂/largely crystalline HfO₂ with an oxide layer of 50% Po and 50% Th", "family": "dipole layers between amorphous silica and largely crystalline hafnia", "design": {"dopant": "Th", "codopant": "Po", "share": 50}, "added_cations_1e14_per_cm2": {"Po": 3.63, "Th": 3.63}, "method": "Learned potentials made this structure. NEP89 quenched the two films, and PET-MAD relaxed them, and then, with every mass set to 25 u, melted the middle of the stack at 5000 K, held it at 3200 K for 4.5 ps, cooled it to 1400 K in 9 ps and then to 100 K, and relaxed it. r²SCAN at 500 eV (PAW, Γ point, dipole correction) then relaxed it for up to 12 steps, towards 0.12 eV/Å. Atoms tagged 0 stayed where the potentials put them, and those tagged 2 moved as one body. The undoped stacks' and crystalline oxides' values were calculated beforehand in the DFT code, with the same PAW files. A threshold shift is the vacuum step of a blank, which is the same stack with a layer of HfO₂, less this stack's.", "check_against_measurements": "This method missed its check: for six elements, differences between mean shifts were 0.32 V off, where 0.25 was allowed and predicting no change gives 0.44. That supports a large change's direction, and not its size. The other quantities are unchecked. No measured shift was compared for Po. No measured shift was compared for Th.", "limits": "There is no silicon channel, gate metal or fixed charge, and the layer was put at the interface by hand. The potentials have no explicit long-range electrostatics. PET-MAD's energies favour large dipoles more than r²SCAN's do, so it probably exaggerates differences between layers. The slab's free faces can set its gap. The melt's height is fixed by an assumed volume for each oxide, which the added thickness mostly repeats.", "note": "This is one small glass. Its step scatters from glass to glass by 0.6 to 1.2 V, depending on the layer, so only the mean of many is a prediction. A state's shares are as the DFT code divides it among the atoms, and another division would give other shares.", "zero_of_the_shifts": "The blank only adds HfO₂ to HfO₂, which should shift nothing, yet its vacuum step lies 0.26 ± 0.05 V from that of the stack with no layer, for an unknown cause. So the zero of these shifts is unsure by about that much, and those from the blank were mostly more negative than the measured ones.", "threshold_shift_of_all_cells_V": {"mean": -0.834, "standard_error": 0.07, "cells": 127, "mean_from_the_stack_with_no_layer": -0.569}, "r2SCAN": {"vacuum_step_hafnia_less_silica_eV": -1.202, "slab_gap_eV": 3.367, "highest_filled_state_shares": {"O": 0.96, "Si": 0.0, "Hf": 0.03, "Po": 0.0, "Th": 0.01}, "lowest_empty_state_shares": {"O": 0.49, "Si": 0.01, "Hf": 0.03, "Po": 0.43, "Th": 0.03}, "threshold_shift_V": -0.416, "largest_force_left_eV_per_angstrom": 0.075, "dopants": {"Po": {"effective_coordination_number": 3.67, "oxygen_bond_angstrom": 2.087, "share_of_its_oxygens_on_Si": 0.4, "share_of_its_oxygens_on_Hf": 0.33}, "Th": {"effective_coordination_number": 6.34, "oxygen_bond_angstrom": 2.389, "share_of_its_oxygens_on_Si": 0.44, "share_of_its_oxygens_on_Hf": 0.6}}, "Si_O_Si_bridges": 40, "oxygens_on_one_Si": 17, "O_O_bonds": 0}, "structure_from_the_learned_potentials": {"cell_angstrom": [10.5, 10.5, 30.0], "elements": "O O O O O O Si Si O Si Si O Si Si O O O Si O O O O O Si O Si O O O O O O Si O O Si Si Si O Si O O O O Si O O O Si O O Si Si Si O Si O O O Si O Si O O O Si O O O Si O O O Hf O Hf O O Hf O O O O O Hf Hf O O O O O O Hf O Hf O O O O Hf O O O O O O Hf Hf Hf Hf O O Hf O O O Hf Hf O O O Hf O O O Hf Hf Hf O Hf O O O Hf Hf O O Hf O O O O O Hf O Po Th O Po Po O O O O O Th O O O O Th O O Po O O O Th", "tags": "010010110101110000001111100001100101110110010101000011100010001111111111211221122212122212112112111122211112121122222122212122222121121112112111111111111111111111111111", "positions_angstrom": [[6.141, 8.973, 7.58], [10.41, 4.516, 17.155], [9.391, 1.949, 9.339], [10.166, 5.298, 6.533], [1.178, 7.868, 10.15], [6.963, 2.756, 8.692], [8.335, 3.22, 9.485], [3.566, 2.247, 12.735], [1.742, 6.793, 5.761], [4.671, 8.737, 10.676], [8.683, 5.002, 7.14], [8.492, 0.1, 11.405], [8.242, 5.175, 11.621], [6.119, 1.411, 14.256], [5.403, 3.307, 6.734], [3.148, 7.397, 7.938], [1.824, 9.548, 8.262], [3.17, 6.574, 6.534], [3.683, 3.306, 8.712], [4.172, 9.455, 9.329], [5.958, 9.501, 11.299], [0.764, 9.204, 16.712], [9.77, 5.652, 11.483], [3.444, 3.671, 10.299], [5.022, 7.216, 10.369], [0.199, 6.823, 6.284], [8.494, 9.266, 6.856], [4.538, 7.1, 5.805], [6.724, 8.22, 5.284], [8.354, 7.105, 15.242], [0.866, 0.115, 14.514], [7.877, 6.436, 6.918], [0.592, 8.653, 8.85], [2.01, 4.423, 10.544], [10.077, 9.801, 9.333], [9.004, 0.387, 9.836], [1.418, 0.288, 12.969], [3.288, 9.205, 19.106], [7.638, 0.006, 9.094], [7.479, 7.192, 13.877], [1.991, 8.162, 19.61], [3.407, 5.007, 6.785], [8.854, 4.558, 8.713], [1.076, 9.394, 12.244], [5.357, 8.448, 6.222], [6.857, 5.204, 21.009], [4.016, 9.436, 6.564], [3.402, 8.677, 11.665], [8.147, 7.855, 6.074], [7.968, 3.675, 6.454], [6.979, 1.038, 6.746], [7.304, 10.127, 7.567], [7.282, 9.749, 12.181], [5.568, 5.742, 10.163], [3.44, 8.456, 17.613], [4.506, 4.257, 7.701], [0.11, 7.644, 7.686], [5.345, 5.358, 8.614], [7.876, 8.358, 12.793], [3.329, 9.028, 8.013], [9.567, 7.525, 5.306], [6.842, 2.643, 7.082], [8.135, 3.592, 11.07], [2.952, 0.763, 13.092], [2.06, 10.479, 19.011], [1.774, 9.874, 15.665], [1.86, 6.751, 12.447], [2.97, 0.325, 16.214], [7.719, 5.668, 13.163], [1.87, 8.131, 11.599], [4.868, 3.262, 15.872], [7.71, 3.094, 17.48], [10.286, 3.572, 24.714], [4.135, 1.861, 17.019], [10.202, 7.745, 20.702], [10.285, 10.263, 23.189], [5.035, 9.144, 22.901], [6.747, 7.804, 21.064], [5.177, 6.462, 20.526], [5.034, 6.422, 22.702], [5.036, 3.893, 22.892], [6.783, 3.573, 24.711], [4.396, 8.303, 20.058], [8.535, 9.148, 22.896], [5.026, 1.235, 20.465], [6.785, 5.011, 23.182], [10.287, 6.379, 24.654], [10.283, 1.129, 24.666], [6.621, 2.482, 20.779], [1.534, 9.143, 22.897], [2.772, 3.126, 17.574], [3.235, 5.515, 21.018], [1.534, 7.67, 24.286], [3.345, 0.02, 21.142], [3.123, 3.959, 19.311], [8.536, 3.898, 22.9], [6.232, 7.004, 18.767], [9.709, 2.126, 15.743], [6.75, 5.435, 16.384], [6.324, 9.045, 19.353], [5.043, 1.172, 22.705], [8.535, 6.425, 22.699], [3.282, 8.819, 24.716], [4.604, 10.36, 18.842], [1.601, 5.453, 18.935], [5.102, 2.129, 13.249], [6.788, 3.843, 19.301], [1.535, 2.424, 24.29], [8.391, 6.77, 20.582], [5.034, 7.672, 24.288], [10.273, 5.251, 20.957], [9.884, 7.203, 17.483], [10.287, 5.009, 23.182], [3.286, 6.376, 24.658], [1.539, 6.42, 22.7], [10.283, 8.82, 24.713], [3.285, 10.257, 23.188], [7.776, 7.099, 17.368], [6.784, 6.379, 24.657], [6.785, 8.821, 24.714], [8.536, 1.177, 22.705], [1.718, 1.209, 20.606], [1.537, 3.891, 22.896], [8.304, 8.406, 19.104], [3.286, 3.57, 24.713], [3.286, 5.009, 23.183], [8.534, 7.675, 24.284], [5.036, 2.425, 24.287], [3.288, 1.128, 24.657], [8.365, 1.203, 20.476], [1.531, 1.17, 22.708], [6.683, 10.399, 21.06], [3.411, 2.51, 20.688], [6.785, 10.263, 23.19], [10.23, 4.236, 19.107], [10.281, 0.281, 20.93], [8.805, 3.032, 19.883], [8.535, 2.425, 24.291], [5.14, 2.438, 18.69], [8.364, 5.475, 18.89], [6.789, 1.13, 24.665], [0.454, 5.741, 14.868], [7.132, 0.564, 18.872], [1.404, 6.571, 20.649], [9.545, 0.816, 18.465], [1.092, 4.847, 12.385], [10.479, 9.197, 18.865], [7.104, 5.841, 10.656], [8.096, 1.164, 17.048], [9.331, 1.646, 13.741], [3.802, 6.238, 16.025], [5.496, 0.706, 15.598], [4.96, 4.859, 19.234], [2.523, 8.56, 15.028], [2.864, 3.565, 13.34], [4.696, 8.81, 15.831], [1.121, 2.928, 19.756], [6.862, 0.151, 13.473], [0.512, 1.503, 12.4], [5.911, 7.396, 14.315], [1.396, 6.697, 16.509], [3.541, 2.282, 11.108], [7.337, 2.442, 14.591], [5.158, 5.092, 15.078], [4.654, 4.626, 10.912], [6.623, 8.802, 17.08], [9.612, 3.6, 13.492], [9.034, 4.55, 15.5]]}, "structure_after_r2SCAN": {"cell_angstrom": [10.5, 10.5, 30.0], "elements": "O O O O O O Si Si O Si Si O Si Si O O O Si O O O O O Si O Si O O O O O O Si O O Si Si Si O Si O O O O Si O O O Si O O Si Si Si O Si O O O Si O Si O O O Si O O O Si O O O Hf O Hf O O Hf O O O O O Hf Hf O O O O O O Hf O Hf O O O O Hf O O O O O O Hf Hf Hf Hf O O Hf O O O Hf Hf O O O Hf O O O Hf Hf Hf O Hf O O O Hf Hf O O Hf O O O O O Hf O Po Th O Po Po O O O O O Th O O O O Th O O Po O O O Th", "tags": "010010110101110000001111100001100101110110010101000011100010001111111111211221122212122212112112111122211112121122222122212122222121121112112111111111111111111111111111", "positions_angstrom": [[6.141, 8.973, 7.58], [10.301, 4.432, 17.0], [9.391, 1.949, 9.339], [10.166, 5.298, 6.533], [1.179, 7.836, 10.124], [6.963, 2.756, 8.692], [8.332, 3.214, 9.47], [3.501, 2.239, 12.713], [1.742, 6.793, 5.761], [4.644, 8.72, 10.673], [8.683, 5.002, 7.14], [8.477, 0.065, 11.384], [8.207, 5.144, 11.591], [6.061, 1.364, 14.199], [5.403, 3.307, 6.734], [3.148, 7.397, 7.938], [1.824, 9.548, 8.262], [3.17, 6.574, 6.534], [3.683, 3.306, 8.712], [4.172, 9.455, 9.329], [5.925, 9.499, 11.281], [0.619, 9.138, 16.597], [9.728, 5.64, 11.474], [3.396, 3.687, 10.291], [5.003, 7.201, 10.387], [0.199, 6.823, 6.284], [8.494, 9.266, 6.856], [4.538, 7.1, 5.805], [6.724, 8.22, 5.284], [8.244, 7.062, 15.157], [0.755, 0.069, 14.419], [7.877, 6.436, 6.918], [0.592, 8.653, 8.85], [1.993, 4.457, 10.556], [10.077, 9.801, 9.333], [9.007, 0.384, 9.827], [1.348, 0.289, 12.9], [3.122, 9.145, 18.961], [7.638, 0.006, 9.094], [7.371, 7.142, 13.797], [1.812, 8.114, 19.474], [3.407, 5.007, 6.785], [8.854, 4.558, 8.713], [1.027, 9.399, 12.16], [5.357, 8.448, 6.222], [6.69, 5.119, 20.833], [4.016, 9.436, 6.564], [3.375, 8.665, 11.66], [8.147, 7.855, 6.074], [7.968, 3.675, 6.454], [6.979, 1.038, 6.746], [7.304, 10.127, 7.567], [7.261, 9.71, 12.143], [5.545, 5.727, 10.165], [3.273, 8.366, 17.476], [4.506, 4.257, 7.701], [0.11, 7.644, 7.686], [5.345, 5.358, 8.614], [7.837, 8.304, 12.728], [3.329, 9.028, 8.013], [9.567, 7.525, 5.306], [6.842, 2.643, 7.082], [8.093, 3.565, 11.047], [2.877, 0.756, 13.058], [1.9, 10.424, 18.847], [1.644, 9.791, 15.555], [1.8, 6.757, 12.444], [2.871, 0.219, 16.068], [7.626, 5.614, 13.108], [1.84, 8.119, 11.584], [4.749, 3.174, 15.806], [7.648, 3.006, 17.336], [10.107, 3.49, 24.542], [4.042, 1.722, 16.935], [10.028, 7.682, 20.553], [10.106, 10.18, 23.017], [4.856, 9.062, 22.729], [6.582, 7.72, 20.89], [5.007, 6.378, 20.345], [4.855, 6.34, 22.53], [4.856, 3.81, 22.72], [6.604, 3.491, 24.54], [4.243, 8.237, 19.888], [8.356, 9.066, 22.724], [4.862, 1.158, 20.33], [6.606, 4.929, 23.01], [10.108, 6.296, 24.482], [10.104, 1.047, 24.494], [6.477, 2.388, 20.647], [1.355, 9.06, 22.725], [2.66, 2.96, 17.488], [3.05, 5.452, 20.848], [1.355, 7.588, 24.114], [3.173, -0.071, 20.958], [2.916, 3.905, 19.174], [8.357, 3.815, 22.728], [6.052, 6.899, 18.602], [9.659, 2.064, 15.559], [6.622, 5.332, 16.196], [6.174, 8.958, 19.18], [4.863, 1.089, 22.533], [8.356, 6.343, 22.527], [3.103, 8.736, 24.544], [4.448, 10.305, 18.655], [1.44, 5.401, 18.76], [5.05, 2.069, 13.18], [6.632, 3.741, 19.151], [1.356, 2.341, 24.118], [8.226, 6.683, 20.431], [4.855, 7.59, 24.117], [10.1, 5.183, 20.779], [9.776, 7.116, 17.354], [10.108, 4.927, 23.011], [3.106, 6.294, 24.486], [1.36, 6.338, 22.528], [10.104, 8.738, 24.541], [3.106, 10.175, 23.016], [7.64, 7.001, 17.237], [6.605, 6.297, 24.485], [6.606, 8.739, 24.542], [8.357, 1.095, 22.533], [1.548, 1.146, 20.436], [1.358, 3.808, 22.724], [8.146, 8.28, 18.93], [3.107, 3.488, 24.541], [3.107, 4.926, 23.011], [8.355, 7.593, 24.112], [4.857, 2.343, 24.115], [3.108, 1.046, 24.485], [8.199, 1.137, 20.344], [1.352, 1.088, 22.536], [6.506, 10.32, 20.88], [3.253, 2.428, 20.51], [6.606, 10.181, 23.018], [10.049, 4.158, 18.952], [10.115, 0.196, 20.766], [8.645, 2.958, 19.75], [8.356, 2.342, 24.119], [5.122, 2.298, 18.541], [8.204, 5.392, 18.711], [6.61, 1.048, 24.493], [0.34, 5.615, 14.671], [7.108, 0.411, 18.682], [1.226, 6.512, 20.489], [9.526, 0.829, 18.277], [1.019, 4.872, 12.4], [10.296, 9.142, 18.725], [7.094, 5.826, 10.613], [8.065, 1.094, 16.914], [9.25, 1.639, 13.593], [3.649, 6.114, 15.86], [5.44, 0.626, 15.517], [4.783, 4.74, 19.086], [2.369, 8.47, 14.903], [2.844, 3.561, 13.355], [4.551, 8.703, 15.7], [0.958, 2.894, 19.64], [6.858, 0.117, 13.433], [0.461, 1.509, 12.325], [5.799, 7.349, 14.168], [1.259, 6.592, 16.376], [3.465, 2.288, 11.091], [7.257, 2.419, 14.502], [4.998, 4.947, 14.953], [4.638, 4.61, 10.915], [6.46, 8.693, 16.933], [9.498, 3.586, 13.332], [8.896, 4.443, 15.377]]}, "run_times": ["melt and quench of 2 cells with the learned potential PET-MAD, 64 runs (168 atoms): 4,283 to 6,099 s each on 4 vCPUs (AMD EPYC).", "r²SCAN relaxation, 128 runs (168 atoms): 510 to 3,477 s each on 16 vCPUs (AMD EPYC, Intel Xeon).", "HSE06 single point, 4 runs (168 atoms): 760 to 1,526 s each on 16 vCPUs (AMD EPYC, Intel Xeon)."]}